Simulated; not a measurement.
{"series": "Guests put into the same voids of amorphous Ru₇₂B₂₈, in which only the guest changes", "guest": "Ru", "host": "amorphous Ru₇₂B₂₈", "what": "One extra Ru atom, put in turn into each cell's roomiest void and the roomiest that lies 4.5 Å or more from that, and the lowest way that was found out of the place in which it comes to rest. That can be the site of a host atom, which it has pushed away. These are single hops, often uphill or with neighbours moving too, and not a path across the film.", "method": "Plane-wave PAW DFT in our DFT code, in neutral cells at the host's own lattice, with a Gaussian smearing of 0.1 eV and no vibrational terms. r²SCAN relaxed the atoms to about 0.025 eV/Å, and ran climbing-image elastic bands to 0.06, at the one k-point (¼, ¼, ¼) and without the program's default test that a top has only one unstable direction. Its energies are single points with a search for lower electronic states, on a shifted 2×2×2 mesh, with a smooth cutoff centred on 510 eV, and are extrapolated to no smearing. PBEsol and RPBE have the same structures, scaled to the host's volume in that functional, with no relaxation or search of their own, so a very low barrier can come out negative. They start from r²SCAN's state, or for a foreign guest from V to Ni afresh, with a moment on it.", "search": "The learned potential PET-MAD-S 1.6 let the guest fall, up to six times, to any lower state that it found within 2 Å or behind a barrier under 0.3 eV. It then pulled it in up to 16 directions until it rested in a well 2 Å or more away, and relaxed up to six of those paths. r²SCAN ran up to four of the lowest. From r²SCAN's start, another learned potential then made bands to up to 32 points around the guest, and r²SCAN ran up to three of the lowest. Where r²SCAN met a lower start, both searches proposed again from there, for up to six rounds in all. r²SCAN's lowest band from the last start that moves the guest 1.8 Å or more is given, with any that ends in a well preferred. In 2 of the voids a like guest's result pointed to a much lower path or site, so its path, or its whole structure with this guest in its place, was tried too, with more rounds from any lower start. ", "definitions": "The solution energy is the cell's with the guest, less the host's and that of an atom of the guest's element. Where the host relaxed to a lower state once the guest was taken out, that state is the reference (host_settled_by_eV). The barrier is the path's top over its start, and the top over the element is the sum of those two. Any settling of the glass along the path counts in its top and end. An element's reference is its crystal, relaxed in each functional: hexagonal close-packed Ru. A rate is (kT/h) exp(−barrier/kT), with that prefactor assumed, for a guest that is already at the start. It ignores the hop back, and so is no rate of diffusion. Neighbours lie within 0.45 Å of the sum of the two covalent radii. Charges and volumes are Bader's, and are null where the program warned of unstable basins at or beside the guest, and for Be, whose charges proved erratic. Moments are Hirshfeld's, and in a host that is otherwise no magnet a small one on the cell alone may be an artefact. atoms_near lists those within 3.6 Å of the guest, by their x, y and z from it in Å. band is at the one k-point, and gives each image's distance of the guest from its start in Å, and its energy in eV. Of the other bands, an unfinished one was usually stopped as too high, so its top is no saddle, and one to no well ends under 0.05 eV below its top. band's_warnings are the program's own codes. estimated_change_at_a_relaxed_volume_eV comes from the pressures and the bulk modulus, and isn't included in any value.", "lab_check": "This missed its check. In 16 scored cases in Pd–Cu–Si and Fe–Ni–B glasses, the main method's mean barrier was on average 58% from the measured activation energy of diffusion (as tabulated by Faupel et al., Rev. Mod. Phys., 2003), and too low in all, where our mark was 25%. So these single hops' barriers and rates shouldn't be taken for those of long-range diffusion. Changes between guests in one glass were off by a mean of 0.84 eV, or 95% of their measured size, and 29 of the 45 over 0.3 eV had the right sign. No solution energy was checked.", "known_errors": "Sites differ, so in nitrides and carbides a case's mean solution energy has a standard error of about 0.24 eV (34% of its typical size), and its mean barrier one of 0.23 eV (18%). In other hosts those are 0.16 eV (26%) and 0.18 eV (16%). A missed path leaves a barrier too high, and a missed site leaves a solution energy too high and usually its barrier too low. A settling of the glass that no run exposed counts as binding, and leaves a solution energy too low. The later rounds of the search lowered the first round's top by over 0.1 eV in 161 of 791 voids. In 5% of hops the motion across the top is chiefly the host's, so the barrier of the guest's own step may differ. In 15 cases, a search twice as hard from another seed moved 90 solution energies by a mean of 0.24 eV (31% of their mean size): 22 down and 14 up by over 0.1 eV, and at worst by 2.0. It moved 88 barriers by a mean of 0.29 eV (22% of their mean size): 22 down and 24 up by over 0.1 eV, and at worst by 2.5. It moved those 15 cases' mean barriers by a mean of 0.16 eV (12% of their mean size). Going from the one k-point to the mesh moved 1309 barriers of voids and vacancies by a mean of 0.05 eV (5% of their mean size), and a 3×3×3 mesh then moved 16 voids' barriers by a mean of 0.02 eV (1% of their mean size). VASP's r²SCAN, on the same structures, differed from 23 barriers by a mean of 0.005 eV (0.5% of their mean size). The test of a top's order left 13 voids' barriers unchanged, 12 of them in metallic glasses. Three more, in trial cells of nitrides, gave no comparison, as the repeat found a lower start. No larger cell was tried.", "the_host": {"cells": "3 periodic cells with no surface, chosen from four or five for a low energy and no strong Bragg peak, though so small a cell can be partly ordered or demixed. Learned potentials quenched them from the melt (NEP89, under 1 GPa, at about 10, 40 and 600 K/ps). The learned PET-MAD-S 1.6 annealed each briefly and kept whichever of 270 or more local disturbances, swaps of unlike atoms among them, lowered it, and r²SCAN relaxed it to about zero stress. Such a glass can still settle further, and a deposited film can be more porous, less pure or crystalline.", "atoms_in_a_cell": {"B": 30, "Ru": 78}, "in_r²SCAN_without_spin": {"density_g_cm3": 10.73, "one_cell's_rough_bulk_modulus_GPa": 310, "states_at_the_Fermi_level_per_eV_and_atom": 0.76, "mean_Bader_charges_e": {"B": -0.12, "Ru": 0.05}}}, "over_the_voids": {"solution_energy_eV": {"count": 6, "mean": {"PBEsol": 0.67, "RPBE": 0.66}, "r²SCAN's_range": [1.39], "r²SCAN's_standard_error": 0.32, "methods'_agreement_beyond_0.05_eV": {"on_each_member's_sign": {"agree": 6, "disagree": 0}, "on_each_pair's_order": {"agree": 14, "disagree": 0, "too_close_to_tell": 1}}}, "barrier_eV": {"count": 6, "mean": {"PBEsol": 1.97, "RPBE": 1.72}, "r²SCAN's_standard_error": 0.27, "methods'_agreement_beyond_0.05_eV": {"on_each_member's_sign": {"agree": 6, "disagree": 0}, "on_each_pair's_order": {"agree": 12, "disagree": 0, "too_close_to_tell": 3}}}, "top_over_the_element_eV": {"count": 6, "mean": {"r²SCAN": 2.51, "PBEsol": 2.63, "RPBE": 2.38}, "r²SCAN's_range": [1.95, 3.42], "methods'_agreement_beyond_0.05_eV": {"on_each_member's_sign": {"agree": 6, "disagree": 0}, "on_each_pair's_order": {"agree": 14, "disagree": 1}}}}, "voids": [{"cell": 1, "took_the_site_of_a_host_atom": "Ru", "solution_energy_eV": {"r²SCAN": 1.15, "PBEsol": 1.17, "RPBE": 1.1}, "barrier_eV": {"PBEsol": 1.43, "RPBE": 1.27}, "top_over_the_element_eV": {"r²SCAN": 2.53, "PBEsol": 2.6, "RPBE": 2.37}, "end_over_start_eV": {"r²SCAN": 0.49, "PBEsol": 0.35, "RPBE": 0.46}, "log10_of_the_hop's_rate_per_s": {"100 °C": {"r²SCAN": -5.7, "PBEsol": -6.4, "RPBE": -4.2, "spread": 2.2}, "400 °C": {"r²SCAN": 2.8, "PBEsol": 2.5, "RPBE": 3.6, "spread": 1.1}}, "in_r²SCAN": {"start's_distance_from_the_void_Å": 1.6, "at_the_start": {"neighbours": {"B": {"count": 3, "shortest_Å": 2.1, "mean_Å": 2.24}, "Ru": {"count": 11, "shortest_Å": 2.54, "mean_Å": 2.84}}, "charge_e": 0.04, "volume_Å³": 13.7, "moment_μB": 0.0}, "host_atoms_displaced_over_1_Å_at_the_start": {"B": 2, "Ru": 3}, "rise_in_the_cell's_pressure_on_insertion_GPa": 3.53, "estimated_change_at_a_relaxed_volume_eV": {"solution_energy": -0.15, "barrier": -0.06}, "at_the_top": {"neighbours": {"B": {"count": 2, "shortest_Å": 2.16, "mean_Å": 2.17}, "Ru": {"count": 10, "shortest_Å": 2.49, "mean_Å": 2.72}}, "charge_e": -0.01, "volume_Å³": 13.2, "moment_μB": 0.0}, "moving_most_across_the_top": "Ru, 2.7 Å from the guest", "at_the_end": {"neighbours": {"B": {"count": 3, "shortest_Å": 2.13, "mean_Å": 2.31}, "Ru": {"count": 9, "shortest_Å": 2.43, "mean_Å": 2.64}}, "charge_e": 0.06, "volume_Å³": 12.9, "moment_μB": 0.0}, "jump_Å": 2.03, "neighbours_left_behind": 6, "other_atoms_that_moved_over_1_Å": ["B 2.0", "B 1.4", "Ru 1.2", "B 1.1", "Ru 1.1", "Ru 1.0", "B 1.0"], "band": [[0.0, 0.0], [0.6, 0.94], [0.8, 0.9], [1.1, 1.31], [1.2, 1.42], [1.6, 0.95], [2.0, 0.52]], "other_bands'_tops_eV": ["2.02", "2.03", "1.96 (unfinished)", "3.28 (unfinished)", "3.55 (unfinished)"], "moved_with_spin": false, "rise_in_the_cell's_pressure_from_start_to_top_GPa": 0.62}}, {"cell": 1, "doubts": ["Some of these results are doubtful; see the notes after them."], "solution_energy_eV": {"r²SCAN": 1.31, "PBEsol": 1.35, "RPBE": 1.28}, "end_over_start_eV": {"r²SCAN": 0.87, "PBEsol": 1.03, "RPBE": 0.83}, "log10_of_the_hop's_rate_per_s": {"100 °C": {"r²SCAN": -15.6, "PBEsol": -19.3, "RPBE": -13.6, "spread": 5.7}, "400 °C": {"r²SCAN": -2.6, "PBEsol": -4.7, "RPBE": -1.5, "spread": 3.2}}, "in_r²SCAN": {"start's_distance_from_the_void_Å": 0.8, "at_the_start": {"neighbours": {"B": {"count": 2, "shortest_Å": 2.32, "mean_Å": 2.33}, "Ru": {"count": 9, "shortest_Å": 2.52, "mean_Å": 2.61}}, "charge_e": 0.05, "volume_Å³": 13.2, "moment_μB": 0.0}, "host_atoms_displaced_over_1_Å_at_the_start": {"B": 2, "Ru": 1}, "rise_in_the_cell's_pressure_on_insertion_GPa": 3.46, "estimated_change_at_a_relaxed_volume_eV": {"solution_energy": -0.15, "barrier": -0.18}, "at_the_top": {"neighbours": {"B": {"count": 2, "shortest_Å": 1.96, "mean_Å": 2.03}, "Ru": {"count": 10, "shortest_Å": 2.38, "mean_Å": 2.73}}, "charge_e": -0.16, "volume_Å³": 12.9, "moment_μB": 0.0, "atoms_near": "B 1.89 -0.10 0.54; B -1.22 -0.93 1.43; Ru -0.90 1.41 -1.69; Ru -1.04 -2.07 -0.80; Ru 0.24 0.59 2.43; Ru 1.27 2.24 -0.42; Ru 1.67 0.05 -2.03; Ru 0.56 -2.13 1.63; Ru -2.73 0.24 -0.09; Ru -1.26 2.37 0.99; Ru 1.93 -2.19 -0.59; B -2.16 -0.64 -1.95; B 0.79 2.60 1.62; B 0.68 -2.06 -2.37; Ru -0.63 -0.72 -3.23; Ru -2.38 0.53 2.50"}, "moving_most_across_the_top": "B, 2.0 Å from the guest", "at_the_end": {"neighbours": {"B": {"count": 2, "shortest_Å": 2.14, "mean_Å": 2.19}, "Ru": {"count": 9, "shortest_Å": 2.43, "mean_Å": 2.63}}, "charge_e": -0.04, "volume_Å³": 13.3, "moment_μB": 0.0}, "jump_Å": 2.29, "neighbours_left_behind": 6, "other_atoms_that_moved_over_1_Å": ["B 2.2"], "band": [[0.0, 0.0], [0.3, 0.49], [1.2, 2.12], [0.8, 1.43], [0.5, 0.88], [0.7, 1.43], [0.4, 1.92], [0.8, 2.0], [1.5, 2.08], [2.1, 1.43], [2.3, 0.96]], "band's_warnings": ["neb_end_point"], "other_bands'_tops_eV": ["2.19", "2.21", "2.28", "2.50 (unfinished)", "2.59 (unfinished)", "2.72 (unfinished)", "2.93 (unfinished)"], "moved_with_spin": false, "rise_in_the_cell's_pressure_from_start_to_top_GPa": 1.68}, "notes_on_the_results": {"doubts": ["The motion across the top is chiefly that of other atoms, so the barrier of the hopping atom's own step may differ."]}}, {"cell": 2, "took_the_site_of_a_host_atom": "Ru", "doubts": ["Some of these results are doubtful; see the notes after them."], "solution_energy_eV": {"r²SCAN": 1.39, "PBEsol": 1.45, "RPBE": 1.31}, "end_over_start_eV": {"PBEsol": 0.25, "RPBE": 0.26}, "log10_of_the_hop's_rate_per_s": {"100 °C": {"r²SCAN": -5.8, "PBEsol": -7.1, "RPBE": -5.6, "spread": 1.5}, "400 °C": {"r²SCAN": 2.8, "PBEsol": 2.1, "RPBE": 2.9, "spread": 0.8}}, "in_r²SCAN": {"start's_distance_from_the_void_Å": 1.8, "at_the_start": {"neighbours": {"B": {"count": 2, "shortest_Å": 2.06, "mean_Å": 2.25}, "Ru": {"count": 10, "shortest_Å": 2.45, "mean_Å": 2.7}}, "charge_e": -0.03, "volume_Å³": 13.6, "moment_μB": 0.0}, "host_atoms_displaced_over_1_Å_at_the_start": {"Ru": 3}, "rise_in_the_cell's_pressure_on_insertion_GPa": 3.98, "estimated_change_at_a_relaxed_volume_eV": {"solution_energy": -0.19, "barrier": -0.04}, "at_the_top": {"neighbours": {"B": {"count": 2, "shortest_Å": 2.12, "mean_Å": 2.38}, "Ru": {"count": 10, "shortest_Å": 2.45, "mean_Å": 2.69}}, "charge_e": 0.02, "volume_Å³": 13.4, "moment_μB": 0.0}, "moving_most_across_the_top": "B, 4.3 Å from the guest", "at_the_end": {"neighbours": {"B": {"count": 3, "shortest_Å": 2.27, "mean_Å": 2.34}, "Ru": {"count": 12, "shortest_Å": 2.47, "mean_Å": 2.86}}, "charge_e": 0.13, "volume_Å³": 13.7, "moment_μB": 0.0}, "jump_Å": 2.4, "neighbours_left_behind": 5, "other_atoms_that_moved_over_1_Å": ["B 2.3", "Ru 2.0", "B 1.7", "B 1.6", "Ru 1.5"], "band": [[0.0, 0.0], [0.1, 0.19], [0.7, 0.69], [0.7, 0.74], [0.7, 0.9], [0.7], [0.8, 1.3], [1.0, 1.39], [1.1, 1.53], [2.2, 0.61], [2.4, 0.31]], "other_bands'_tops_eV": ["1.57", "1.94", "1.34 (to no well)", "2.53 (unfinished)", "3.31 (unfinished)"], "moved_with_spin": false, "rise_in_the_cell's_pressure_from_start_to_top_GPa": 0.4}, "notes_on_the_results": {"doubts": ["The motion across the top is chiefly that of other atoms, so the barrier of the hopping atom's own step may differ."]}}, {"cell": 2, "took_the_site_of_a_host_atom": "Ru", "solution_energy_eV": {"r²SCAN": 0.57, "PBEsol": 0.75, "RPBE": 0.59}, "barrier_eV": {"PBEsol": 1.43, "RPBE": 1.3}, "top_over_the_element_eV": {"r²SCAN": 1.95, "PBEsol": 2.18, "RPBE": 1.89}, "end_over_start_eV": {"r²SCAN": 0.44, "PBEsol": 0.33, "RPBE": 0.43}, "log10_of_the_hop's_rate_per_s": {"100 °C": {"r²SCAN": -5.7, "PBEsol": -6.4, "RPBE": -4.7, "spread": 1.7}, "400 °C": {"r²SCAN": 2.8, "PBEsol": 2.4, "RPBE": 3.4, "spread": 1.0}}, "in_r²SCAN": {"start's_distance_from_the_void_Å": 2.5, "at_the_start": {"neighbours": {"B": {"count": 3, "shortest_Å": 2.22, "mean_Å": 2.37}, "Ru": {"count": 11, "shortest_Å": 2.54, "mean_Å": 2.84}}, "charge_e": 0.09, "volume_Å³": 14.2, "moment_μB": 0.0}, "host_atoms_displaced_over_1_Å_at_the_start": {"B": 9, "Ru": 4}, "rise_in_the_cell's_pressure_on_insertion_GPa": 3.88, "estimated_change_at_a_relaxed_volume_eV": {"solution_energy": -0.18, "barrier": -0.08}, "at_the_top": {"neighbours": {"B": {"count": 3, "shortest_Å": 2.11, "mean_Å": 2.16}, "Ru": {"count": 10, "shortest_Å": 2.47, "mean_Å": 2.81}}, "charge_e": 0.01, "volume_Å³": 13.8, "moment_μB": 0.0}, "moving_most_across_the_top": "the guest", "at_the_end": {"neighbours": {"B": {"count": 3, "shortest_Å": 2.14, "mean_Å": 2.21}, "Ru": {"count": 10, "shortest_Å": 2.47, "mean_Å": 2.79}}, "charge_e": 0.08, "volume_Å³": 13.2, "moment_μB": 0.0}, "jump_Å": 2.41, "neighbours_left_behind": 7, "other_atoms_that_moved_over_1_Å": ["Ru 2.5", "Ru 2.2", "Ru 1.9", "Ru 1.6", "B 1.2", "Ru 1.1", "B 1.1"], "band": [[0.0, 0.0], [0.2, 0.21], [0.5, 0.57], [0.6, 0.58], [0.5, 0.29], [0.5, 0.21], [1.2, 1.35], [1.7, 1.22], [2.0, 1.03], [2.2, 0.73], [2.4, 0.49]], "other_bands'_tops_eV": ["1.93 (unfinished)", "2.10 (unfinished)", "2.11 (unfinished)", "2.24 (unfinished)", "2.89 (unfinished)", "5.78 (unfinished)"], "moved_with_spin": false, "rise_in_the_cell's_pressure_from_start_to_top_GPa": 0.78}}, {"cell": 3, "solution_energy_eV": {"r²SCAN": 0.39, "PBEsol": 0.23, "RPBE": 0.3}, "barrier_eV": {"r²SCAN": 1.66, "PBEsol": 1.76, "RPBE": 1.54}, "top_over_the_element_eV": {"r²SCAN": 2.05, "PBEsol": 1.99, "RPBE": 1.85}, "end_over_start_eV": {"r²SCAN": 0.84, "PBEsol": 0.87, "RPBE": 0.76}, "log10_of_the_hop's_rate_per_s": {"100 °C": {"r²SCAN": -9.5, "PBEsol": -10.8, "RPBE": -7.9, "spread": 2.9}, "400 °C": {"r²SCAN": 0.7, "PBEsol": 0.0, "RPBE": 1.6, "spread": 1.6}}, "in_r²SCAN": {"start's_distance_from_the_void_Å": 0.3, "at_the_start": {"neighbours": {"B": {"count": 3, "shortest_Å": 2.09, "mean_Å": 2.15}, "Ru": {"count": 9, "shortest_Å": 2.41, "mean_Å": 2.67}}, "charge_e": -0.05, "volume_Å³": 12.8, "moment_μB": 0.0}, "host_atoms_displaced_over_1_Å_at_the_start": {"B": 1}, "rise_in_the_cell's_pressure_on_insertion_GPa": 2.65, "estimated_change_at_a_relaxed_volume_eV": {"solution_energy": -0.1, "barrier": -0.06}, "at_the_top": {"neighbours": {"B": {"count": 2, "shortest_Å": 2.06, "mean_Å": 2.12}, "Ru": {"count": 10, "shortest_Å": 2.49, "mean_Å": 2.77}}, "charge_e": 0.01, "volume_Å³": 13.9, "moment_μB": 0.0}, "moving_most_across_the_top": "B, 2.2 Å from the guest", "at_the_end": {"neighbours": {"B": {"count": 3, "shortest_Å": 2.0, "mean_Å": 2.26}, "Ru": {"count": 11, "shortest_Å": 2.52, "mean_Å": 2.79}}, "charge_e": 0.03, "volume_Å³": 13.4, "moment_μB": 0.0}, "jump_Å": 1.87, "neighbours_left_behind": 5, "other_atoms_that_moved_over_1_Å": ["B 1.8", "Ru 1.0"], "band": [[0.0, 0.0], [0.1, 0.21], [0.4, 1.04], [0.6, 1.3], [1.0, 1.38], [1.5, 1.5], [1.6, 1.58], [1.7, 1.81], [1.9, 1.37], [1.9, 1.07], [1.9, 0.88]], "other_bands'_tops_eV": ["2.32", "2.47", "2.15 (unfinished)", "2.22 (unfinished)", "2.90 (unfinished)"], "moved_with_spin": false, "rise_in_the_cell's_pressure_from_start_to_top_GPa": 0.72}}, {"cell": 3, "doubts": ["Some of these results are doubtful; see the notes after them."], "solution_energy_eV": {"PBEsol": -0.96, "RPBE": -0.61}, "barrier_eV": {"PBEsol": 3.33, "RPBE": 2.89}, "top_over_the_element_eV": {"PBEsol": 2.37, "RPBE": 2.28}, "end_over_start_eV": {"PBEsol": 3.13, "RPBE": 2.64}, "log10_of_the_hop's_rate_per_s": {"100 °C": {"r²SCAN": -27.9, "PBEsol": -32.0, "RPBE": -26.2, "spread": 5.8}, "400 °C": {"r²SCAN": -9.5, "PBEsol": -11.8, "RPBE": -8.5, "spread": 3.3}}, "in_r²SCAN": {"start's_distance_from_the_void_Å": 0.7, "at_the_start": {"neighbours": {"B": {"count": 2, "shortest_Å": 2.41, "mean_Å": 2.46}, "Ru": {"count": 10, "shortest_Å": 2.45, "mean_Å": 2.7}}, "charge_e": 0.08, "volume_Å³": 13.5, "moment_μB": 0.0, "atoms_near": "B -0.18 2.31 0.67; Ru 2.04 -1.15 0.74; Ru -1.58 -0.71 -1.79; B -1.97 -1.56 0.15; Ru -1.85 0.96 1.47; Ru -0.03 -2.55 -0.33; Ru 1.31 1.98 -0.99; Ru -1.39 1.92 -1.03; Ru -0.62 -1.53 2.03; Ru 1.54 1.43 1.74; Ru 1.02 -1.27 -2.56; Ru 3.08 0.13 -1.31; Ru -0.28 1.12 -3.23; B 1.85 0.89 -2.89; B -0.71 -2.56 -2.42"}, "host_atoms_displaced_over_1_Å_at_the_start": {"B": 7, "Ru": 10}, "rise_in_the_cell's_pressure_on_insertion_GPa": 1.35, "estimated_change_at_a_relaxed_volume_eV": {"solution_energy": -0.03, "barrier": -0.16}, "at_the_top": {"neighbours": {"B": {"count": 1, "shortest_Å": 2.22, "mean_Å": 2.22}, "Ru": {"count": 10, "shortest_Å": 2.36, "mean_Å": 2.73}}, "charge_e": 0.1, "volume_Å³": 14.0, "moment_μB": 0.0}, "moving_most_across_the_top": "the guest", "at_the_end": {"neighbours": {"B": {"count": 2, "shortest_Å": 2.16, "mean_Å": 2.37}, "Ru": {"count": 9, "shortest_Å": 2.4, "mean_Å": 2.66}}, "charge_e": 0.03, "volume_Å³": 13.8, "moment_μB": 0.0}, "jump_Å": 2.74, "neighbours_left_behind": 8, "other_atoms_that_moved_over_1_Å": ["B 1.3", "Ru 1.2"], "band": [[0.0, 0.0], [0.2, 0.33], [0.8, 1.23], [1.1, 1.72], [1.4, 2.23], [1.8, 2.41], [1.9, 2.42], [2.1, 2.72], [2.5, 2.89], [2.7, 2.75], [2.7, 2.67]], "other_bands'_tops_eV": ["3.21 (unfinished)", "3.62 (unfinished)", "3.77 (unfinished)"], "moved_with_spin": false, "rise_in_the_cell's_pressure_from_start_to_top_GPa": 2.32}, "notes_on_the_results": {"doubts": ["The guest was still finding lower places when its search ended, so fewer ways out of the last were tried."]}}], "run_times": ["a search for paths on the learned potential PET-MAD-S 1.6 (109 atoms): 11,056 s on 16 vCPUs (AMD EPYC).", "r²SCAN relaxations and elastic bands in our DFT code, for a guest in a void, 19 runs (109 atoms): 49 to 174 s each on one H200.", "searches for saddles and their ends with a learned potential, and not DFT, 11 runs (109 atoms): 75 to 200 s each on one shared H100.", "a search for paths on the learned potential PET-MAD-S 1.6, 4 runs (109 atoms): 3,617 to 4,554 s each on 4 vCPUs (AMD EPYC, AMD EPYC 9755).", "searches for lower electronic states, and single points in r²SCAN, PBEsol and RPBE, in our DFT code, 6 runs (108 to 109 atoms): 33 to 94 s each on one H200.", "r²SCAN relaxations and elastic bands in our DFT code, for a guest in a void, 5 runs (109 atoms): 30 to 84 s each on one H100.", "searches for lower electronic states, and single points in r²SCAN, PBEsol and RPBE, in our DFT code, 3 runs (108 to 109 atoms): 31 to 95 s each on one H100.", "r²SCAN relaxation of an element's crystal in our DFT code (2 atoms): 12 s on 8 vCPUs (AMD EPYC).", "PBEsol relaxation of an element's crystal in our DFT code (2 atoms): 9 s on 8 vCPUs (AMD EPYC).", "RPBE relaxation of an element's crystal in our DFT code (2 atoms): 8 s on 8 vCPUs (AMD EPYC)."]}